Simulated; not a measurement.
{"formula": "V6AuGa", "space_group": "Pm-3", "property": "Mössbauer parameters", "of": {"nucleus": "197Au"}, "method": {"name": "r²SCAN", "program": "dft", "known_error": "Those of linear gold(I) were 11 to 38% too small, and those of square-planar gold(III) up to 1.9 mm/s off, most of all where the measured one is near zero. These runs use the DFT code's usual PAW data, as the ground state did."}, "notes": ["The hyperfine field rests on the calculated magnetic order, leaves out its orbital and dipolar parts, which can be as large, and isn't given as a value. It has hardly been tested at this nucleus, and may be several times off.", "Spin–orbit coupling is left out, which can move the gradients at and beside Au. In our tests it moved some heavy elements' by next to nothing, and Bi's in Bi₂Se₃ by over half.", "The gradients are those of the magnetic state, whose order, uneven filling of the orbitals or slight distortion can give a site a gradient or an asymmetry that the structure's symmetry forbids.", "The line was fitted to shifts from −1.47 to +2.45 mm/s, so one outside that range may be further off.", "The remaining notes are on the crystal's structure and ground state.", "r²SCAN can give a metal moments that are too large, or that the real one lacks, and can choose the wrong order."], "caution": "The crystal's structure or ground state is in some doubt; see the notes after the results.", "values": {"sites": {"Au": {"isomer_shift_mm_per_s": null, "quadrupole_splitting_mm_per_s": 0.42, "Vzz_1e21_V_per_m2": 3.93, "asymmetry": 0, "Vzz_axis": "along ⟨111⟩", "contact_hyperfine_field_T": null}}}, "structure": {"cell": {"a": 4.845}, "sites": [["V", "6f", 0.2522, 0, 0.5], ["Au", "1a", 0, 0, 0], ["Ga", "1b", 0.5, 0.5, 0.5]], "relaxed_in": "r²SCAN", "starting_structure": "a calculated one from the Open Quantum Materials Database"}, "ground_state": {"method": "r²SCAN", "program": "dft", "energy_above_hull_meV_per_atom": 16, "magnetic_order": "antiferromagnetic"}, "notes_on_the_results": {"notes": ["The parameters are for atoms at rest. Velocities are for the γ ray of 77.3 keV. The splitting has the sign of eQVzz, for the ground level's tabulated quadrupole moment Q of +547 mb (Stone, IAEA, INDC(NDS)-0833, 2021).", "At Au the isomer shift comes out as +6.25 mm/s.", "At Au the calculation gives a contact hyperfine field of zero.", "By Löwdin's projections in the DFT code, Au's d orbitals hold 9.42 electrons, and dxy + dx²−y² − (dxz + dyz)/2 − dz² is +0.01, with z along the axis of Vzz. These counts move charge from anions to cations, so they compare only between sites with like neighbours, and to about 0.03 electron. A positive imbalance makes Vzz more positive, but uneven p orbitals, which aren't counted, often outweigh it.", "The isomer shift is against a source in Pt, from the density at the nucleus by a straight line that is fitted to the measured shifts of 12 sites. It misses those by nearly a fifth of their range, so the shift isn't given as a value.", "The structure's symmetry would allow no gradient at Au, but the magnetic order, or a distortion too slight to be shown, breaks that symmetry.", "The remaining notes are on the crystal's structure and ground state.", "In its magnetic order, a distortion strains the crystal by up to 1.1% and shifts atoms by up to 0.03 Å, which is averaged out in the structure that is given."]}, "run_times": {"this_property": ["r²SCAN single point with electric field gradients (8 atoms, 3,456 k-points, spin-polarised): 2.2 min on 16 vCPUs (Intel Xeon).", "r²SCAN single point with electric field gradients on a coarser k-mesh as a check (8 atoms, 2,000 k-points, spin-polarised): 74 s on 16 vCPUs (Intel Xeon).", "r²SCAN single point (8 atoms, 864 k-points, spin-polarised): 72 s on 16 vCPUs (AMD EPYC).", "Together these used 75 vCPU-minutes."]}}